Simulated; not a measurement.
{"formula": "Cs4Zr3Se14", "space_group": "C2/c", "property": "refractive index and optical absorption", "method": {"name": "r²SCAN+rVV10 by independent particles, moved to HSE06's gap, without excitons, local fields, phonons or spin–orbit coupling", "program": "dft", "known_error": "In our tests on 54 crystals with direct gaps over 1.2 eV, it missed the refractive index measured below the gap by 3% on average, while Abbe numbers were about a quarter too high, and absorption near the edge was often only half the measured."}, "notes": ["The onsets share the error of HSE06's gap. In our tests on 150 semiconductors to which it gave 1 to 4 eV, HSE06 missed the measured gap by 0.3 eV on average, and was up to about 1 eV too narrow in ionic ones.", "The remaining notes are on the crystal's structure and ground state.", "The gap in r²SCAN+rVV10 is typically 20 to 30% too narrow, by our tests."], "values": {"refractive_index_at_long_wavelengths": 2.5, "electronic_permittivity": 6.23, "refractive_index_at_589_nm": 2.82, "refractive_index_at_589_nm_by_polarisation": {"at 7° from c": 2.63, "along b": 2.7, "nearly perpendicular to the bc plane": 3.11}, "birefringence_at_long_wavelengths": 0.246, "birefringence_at_589_nm": 0.475, "abbe_number": null, "onset_of_direct_absorption_at_1_per_μm_eV": 2.3, "onset_above_band_gap_eV": 0.01, "onset_of_direct_absorption_at_10_per_μm_eV": 2.66, "direct_absorption_at_589_nm_per_μm": 0, "efficiency_of_an_ideal_solar_cell_0.5_μm_thick_by_direct_absorption_percent": 16.2}, "structure": {"cell": {"a": 22.662, "b": 8.846, "c": 14.317, "beta": 110.75}, "sites": [["Cs", "8f", 0.0613, 0.2506, 0.1526], ["Cs", "8f", 0.2043, 0.3223, 0.61], ["Zr", "4e", 0, 0.744, 0.25], ["Zr", "8f", 0.1674, 0.2517, 0.9155], ["Se", "8f", 0.0414, 0.3353, 0.6007], ["Se", "8f", 0.0637, 0.9126, 0.4222], ["Se", "8f", 0.0807, 0.4821, 0.8704], ["Se", "8f", 0.1015, 0.1439, 0.7159], ["Se", "8f", 0.1464, 0.0537, 0.3951], ["Se", "8f", 0.1749, 0.483, 0.3352], ["Se", "8f", 0.2185, 0.2807, 0.1058]], "relaxed_in": "r²SCAN+rVV10", "starting_structure": "a measured one from the Crystallography Open Database"}, "ground_state": {"method": "r²SCAN+rVV10", "program": "dft", "energy_above_hull_meV_per_atom": 0, "magnetic_order": "none"}, "notes_on_the_results": {"notes": ["Every transition is moved up by 0.55 eV, which makes the least direct gap 2.30 eV, as in HSE06. That is also its band gap, to within 0.02 eV.", "The transition across r²SCAN+rVV10's least direct gap, at Γ, is weak: its Kane energy 2|p|²/m is 0.76 eV, as a mean over polarisations. The first transition at that point whose mean Kane energy is 1 eV or more lies 1.10 eV higher.", "Some polarisation reaches 1 per μm at 2.30 eV, and at 2.52 eV all of them do, a spread of 0.21 eV. The first polarisation lies at 38° from a and the last along b, 90° apart.", "Up to 9 eV, the mean ε₂, smoothed by 0.1 eV, has peaks of 6.7 at 3.8 eV, 6.8 at 5.0 eV and 5.8 at 6.5 eV.", "The mean index rises by 0.2390 from 656 to 486 nm, for an Abbe number of 7.6, which doesn't count, since the crystal absorbs at or near those wavelengths.", "Sunlight (AM1.5G) offers 9.1 mA/cm² above the band gap of 2.29 eV, of which a film 500 nm thick on a mirror, with no reflection at its front, absorbs 8.9. With only the radiative loss of a perfect absorber with that gap, a film's efficiency would be 16.2%."]}, "run_times": {"this_property": ["HSE06 single point with band energies (42 atoms, 4 k-points, bands at 4 k-points): 58 s on 32 vCPUs (Intel Xeon).", "r²SCAN+rVV10 single point with independent-particle optics (42 atoms, 16 k-points, 557 bands, k·p interpolation between the k-points): 2.2 min on 16 vCPUs (Intel Xeon).", "r²SCAN+rVV10 single point with independent-particle optics (42 atoms, 16 k-points, 1 k-point for the optics, 110 empty bands): 92 s on 16 vCPUs (Intel Xeon).", "Together these used 91 vCPU-minutes."]}}